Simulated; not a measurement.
{"step": "Si3H8* → SiH3SiH2* + SiH3*", "covered_by": "Me-amd*, 3 in the cell, or 1.9 a nm²", "abbreviations": {"Me-amd": "N,N'-dimethylacetamidinate, C4H9N2"}, "face": "NiSi(111)", "about": "Part of a network of reactions for the thermal atomic layer deposition of NiSi on itself. The slab was cut from the crystal at rev-vdW-DF2's lattice (a = 5.156, b = 3.364, c = 5.600 Å), and is 8.2 Å thick, with its lowest 57% of atoms held and Ni and Si outermost. In rev-vdW-DF2 it had the lowest surface energy, by only 1 to 3%, of 39 endings of 9 low-index faces that aren't polar, each in its smallest cell, at chemical potentials midway between those of the film's equilibria with its two neighbouring solids. In rev-vdW-DF2's tests of this slab with Cl, CO and an adatom, a finer k-mesh than the energies' moved an energy of adsorption by up to 0.01 eV (0.8%), a wider cell (where the site was the same) by 0.009 eV (0.7%), and more held layers by 0.03 eV (2.3%), where the percentages are of those energies' mean size.", "method": "Plane-wave PAW DFT in our DFT code. rev-vdW-DF2 made the structures and vibrations, from starts that learned potentials proposed, and r²SCAN+rVV10, optB88-vdW and RPBE are single points on those structures. optB88-vdW is close kin to rev-vdW-DF2, so their agreement shows little. RPBE has no dispersion, so it binds large fragments too weakly, to the slab and to each other. A star marks what is adsorbed. Energies are electronic, with no zero-point energy unless they say so. PET-MAD ran with D3 dispersion. The slab is Ni56Si64, with its lowest 68 atoms held, in a cell of 1.54 nm² by 27.5 Å, with a dipole correction. Its k-mesh is 2×2 shifted for structures and 3×3 shifted for energies, which are extrapolated from a Gaussian smearing of 0.2 eV. Each energy had a search for lower electronic states. rev-vdW-DF2's also tested for a magnet, and the other methods have spin only where it found one. In a bond or a structure the slab's atoms are marked (s) and the layer's (l), and z is from the slab's highest atom under the layer alone. Atoms count as bonded within 1.22 times the sum of their covalent radii plus 0.1 Å, and hollows of different stacking aren't told apart. Wavenumbers are with the slab held still, so by the reduced mass the stretch of a bond to one of its atoms is too low, by up to about half where that atom is much the lighter. The layer is held still too, so the stretch of a heavy atom's bond to one of its light atoms can be several times too low. The layer's copies are spectators, and whatever the equation names is added to them. Every structure has that same count, which stay whole on the slab but are arranged anew, and its energy is taken against the layer alone, as its own search arranged it, which needn't be the lowest way. What is added can squeeze the spectators into the rest of a small cell, which can cost more than on a wide face at this coverage. Only a metal atom that is added, bare or in a complex, may bond to spectators, and not if one of its ligands is their like. Any other bond to one counts as another species, and so as another step. Whether such a layer would form, or last at a process's temperature, isn't tested here. Each reactant and product is at its lowest found, in a cell of its own with the whole layer. But Si3H8* was sought by landing the free molecule, so a lower form may lie behind a barrier. A path may pass through such a form, and the values still count from the given one.", "the_layer_alone_in_rev-vdW-DF2": {"copies_by_their_bonds": {"C to 1 Si; N to 1 Si (×2)": 2, "N to 1 Si (×2)": 1}}, "search": "The learned potential PET-MAD began 18 scans and 40 guesses with the bonds half made, tried tops in 112 further arrangements of the spectators, and refined the lowest. DFT tried 2 of its lowest paths, and a lower one may exist. Moves between sites, of the spectators too, are taken to be faster than the step.", "known_errors": ["Against 15 barriers of small molecules on Ru, Rh, Ir and NiAl, derived from measurements (three are those of functionals that match molecular beams, one of them RPBE), the mean absolute error was 0.41 eV (46% of the mean size) in rev-vdW-DF2, 0.50 (55%) in r²SCAN+rVV10, 0.35 (39%) in optB88-vdW and 0.16 (18%) in RPBE. On average rev-vdW-DF2 put the 7 from the gas 0.56 eV (77%) too low, the 5 splittings on the surface 0.29 eV (31%) too low and the 3 recombinations 0.28 eV (22%) too high. In rev-vdW-DF2, 29 differences between them of over 0.2 eV (0.87 on average) were 58% off, and 86% had the right sign. So rev-vdW-DF2 missed our pass mark (0.2 eV and 25%, with differences under 50% off and 85% right in sign). RPBE met it. Trends between faces are barely tested. No measured case had a halogen, a precursor or a large ligand, or was on Mo or a silicide.", "That check is of clean faces. Among spectators only two values were checked, water's binding among O on Ru and CO's barrier to burning among O on Rh (with 0.44 of a layer, against the measured 0.5), and the mean absolute error was 0.18 eV (20% of the mean size) in rev-vdW-DF2, 0.33 (37%) in r²SCAN+rVV10, 0.18 (21%) in optB88-vdW and 0.27 (30%) in RPBE. These are too few for a pass.", "A lower arrangement may exist. A fragment that is no step's reactant has seldom had such a start.", "Of 161 random states and tops on covered faces, a search twice as long from another seed found one lower by over 0.1 eV for 29 (18%), by 1.12 eV at most, and only a higher one for 25. It found one for 1 of the 2 that had none.", "In 14 random cases with no spin in the narrower cells, VASP's r²SCAN+rVV10 gave the saddles' heights over their two ends within 0.008 eV of this program's on average (1.0% of their mean size), and 0.04 eV at worst."], "outcome": "On the lowest proposed path DFT found no saddle, and its start relaxed straight to the products. The top is no stationary point: DFT relaxed it with its reacting coordinates held where PET-MAD's path was highest, and with springs on any other bond within the adsorbate that was about to part.", "top_above_the_reactants_eV": {"covered": {"rev-vdW-DF2": 0.51, "r²SCAN+rVV10": 0.51, "optB88-vdW": 0.58, "RPBE": 0.9, "range": "0.39 eV, 62% of their mean size (0.07 eV without RPBE)"}, "clean": {"rev-vdW-DF2": 0.53, "r²SCAN+rVV10": 0.39, "optB88-vdW": 0.81, "RPBE": 0.87}}, "top_above_the_free_molecule_eV": {"covered": {"rev-vdW-DF2": 0.02, "r²SCAN+rVV10": 0.17, "optB88-vdW": -0.11, "RPBE": 1.2, "range": "1.31 eV, 349% of their mean size (0.28 eV without RPBE)", "signs": "differ"}, "clean": {"rev-vdW-DF2": -0.07, "r²SCAN+rVV10": -0.25, "optB88-vdW": 0.14, "RPBE": 1.15}}, "top_above_the_products_eV": {"covered": {"rev-vdW-DF2": 1.8, "r²SCAN+rVV10": 1.84, "optB88-vdW": 1.78, "RPBE": 2.79, "range": "1.01 eV, 49% of their mean size (0.06 eV without RPBE)"}, "clean": {"rev-vdW-DF2": 1.95, "r²SCAN+rVV10": 1.98, "optB88-vdW": 2.23, "RPBE": 2.26}}, "reaction_energy_eV": {"covered": {"rev-vdW-DF2": -1.29, "r²SCAN+rVV10": -1.33, "optB88-vdW": -1.2, "RPBE": -1.89, "range": "0.69 eV, 48% of their mean size (0.13 eV without RPBE)", "signs": "agree"}, "clean": {"rev-vdW-DF2": -1.43, "r²SCAN+rVV10": -1.6, "optB88-vdW": -1.42, "RPBE": -1.39}}, "entrance": {"about": "A rough estimate of what it costs to get through the layer. PET-MAD pressed the molecule through the layer onto the slab and lifted it off in several ways, and DFT relaxed only the highest point of the lowest one or two, with the height of its centre held and springs that keep its bonds from stretching far, which can raise it. A point whose layer then moved by over 0.8 Å is passed over, so the easiest way in may be lower. It lay 5.7 Å from the slab. That is no saddle, it includes any rearranging of the layer, and the factor has no entropy. The layer moved by up to 0.4 Å in that relaxation, so a point further in may lie higher.", "above_the_free_molecule_eV": {"rev-vdW-DF2": 0.27, "r²SCAN+rVV10": 0.37, "optB88-vdW": 0.2, "RPBE": -0.04, "range": "0.41 eV, 186% of their mean size (0.17 eV without RPBE)", "signs": "differ, but only by RPBE's"}, "°C": [200, 300, 400], "log10_Boltzmann_factor": {"rev-vdW-DF2": [-2.9, -2.4, -2.0], "r²SCAN+rVV10": [-4.0, -3.3, -2.8], "optB88-vdW": [-2.1, -1.7, -1.5], "RPBE": [0.0, 0.0, 0.0], "range": [4.0, 3.3, 2.8], "range_without_RPBE": [1.9, 1.6, 1.3]}}, "rates": {"about": "By transition-state theory, at kT/h over the highest in free energy of the top and the two sides, with no tunnelling, diffusion or count of equivalent paths. Where two fragments meet, a constant is per site, and is to be multiplied by both coverages. The adsorbate's atoms vibrate harmonically on a rigid slab, with imaginary modes and those under 50 cm⁻¹ raised to that, which understates the entropy of what is loosely bound. They leave out the layer's own vibrations and the entropy of its arrangements.", "°C": [200, 300, 400], "forward": {"rev-vdW-DF2_zero_point_change_to_the_top_eV": -0.05, "rev-vdW-DF2_prefactor_over_the_top_at_300_°C_per_s": "3.2e+11", "log10_rate_constant_per_s": {"rev-vdW-DF2": [6.6, 7.4, 8.1], "r²SCAN+rVV10": [6.5, 7.4, 8.0], "optB88-vdW": [5.8, 6.8, 7.5], "RPBE": [2.4, 4.0, 5.1], "range": [4.2, 3.4, 3.0], "range_without_RPBE": [0.8, 0.6, 0.6]}}, "backward": {"rev-vdW-DF2_zero_point_change_to_the_top_eV": -0.03, "rev-vdW-DF2_prefactor_over_the_top_at_300_°C_per_s": "1.2e+12", "log10_rate_constant_per_s": {"rev-vdW-DF2": [-6.7, -3.4, -1.1], "r²SCAN+rVV10": [-7.2, -3.9, -1.5], "optB88-vdW": [-6.5, -3.3, -1.0], "RPBE": [-17.3, -12.2, -8.6], "range": [10.8, 8.9, 7.6], "range_without_RPBE": [0.7, 0.6, 0.5]}}, "from_the_gas": {"about": "Of an ideal gas that is trapped at every collision, and then either leaves or takes this step, on 15 sites a nm². It assumes a free way to where the path begins, which may be a ready hole in the layer, so the real chance may be orders of magnitude lower, as by the entrance's factor.", "collisions_per_site_and_s_at_10_Pa": [8400.0, 7600.0, 7000.0], "log10_chance_per_collision_if_the_way_in_is_free": {"rev-vdW-DF2": [-5.6, -5.5, -5.3], "r²SCAN+rVV10": [-7.2, -6.8, -6.5], "optB88-vdW": [-4.3, -4.4, -4.4], "RPBE": [-18.2, -15.8, -14.2], "range": [13.9, 11.4, 9.8], "range_without_RPBE": [2.9, 2.4, 2.1]}}}, "in_rev-vdW-DF2": {"apart": {"Si3H8*": "no bond to the slab", "SiH3SiH2*": "Si to 1 Si", "SiH3*": "Si to 1 Si"}, "along_the_path": {"top": {"eV_against_the_top_on_the_structures_mesh": 0.0, "parting_Si5–Si8_Å": 3.07, "bonded": "Si to 1 Ni and 1 Si; Si to 1 Si"}, "after": {"eV_against_the_top_on_the_structures_mesh": -0.87, "parting_Si5–Si8_Å": 3.65, "bonded": "Si to 1 Ni; Si to 1 Si"}}, "at_the_top": {"bonds_to_the_slab_Å": {"Si5–Ni(s)": [2.33], "Si5–Si(s)": [2.63], "Si8–Si(s)": [2.44]}, "own_bonds_Å": {"Si1–H2": 1.5, "Si1–H3": 1.5, "Si1–H4": 1.5, "Si1–Si5": 2.34, "Si5–H6": 1.51, "Si5–H7": 1.54, "Si8–H9": 1.51, "Si8–H10": 1.5, "Si8–H11": 1.51}, "bader_charge_e": -0.4, "bader_charges_e": {"Si1": 1.84, "Si5": 1.17, "Si8": 1.78}, "work_function_eV": {"the_layer_alone": 3.22, "with_it": 2.99}, "wavenumbers_cm-1": "380i 52 70 104 135 136 170 204 218 248 339 406 435 446 469 475 556 692 798 829 850 877 910 923 925 1864 2027 2033 2067 2082 2087 2119 2125", "to_the_nearest_spectators_Å": ["H6–H(l) 2.49", "Si1–H(l) 2.97", "Si8–N(l) 3.42"], "structure_Å": "Si1 0.00 0.00 3.97; H2 -0.42 1.31 4.56; H3 0.71 -0.74 5.07; H4 -1.25 -0.77 3.66; Si5 1.38 0.02 2.08; H6 2.80 -0.06 2.58; H7 1.08 -1.42 1.64; Si8 1.40 3.09 2.12; H9 1.84 4.53 2.00; H10 -0.03 3.11 2.57; H11 2.12 2.57 3.35; Ni(s) 0.83 -0.47 -0.13; Si(s) 1.92 1.73 0.16; H(l) 4.13 -1.60 4.02; H(l) -2.45 1.39 3.04; N(l) 4.72 3.79 1.73"}}, "notes": ["Some of the clean face's values are from a cell of another width.", "In RPBE the reactant lies above the free molecule at this structure, so barriers and rates from that state mean little there."], "doubts": ["Some of these results are doubtful; see the notes after them."], "notes_on_the_results": {"doubts": ["In rev-vdW-DF2 2 of 6 starts of Si3H8* didn't stay as they were. The lowest of those became SiH3SiHSiH3* + H*, 0.79 eV below the given state, which may be short-lived.", "On PET-MAD 12 of 112 starts of Si3H8* broke up, so it may split where it reaches the slab, as most of those starts put it in a ready hole in the layer. Its state is only the lowest that stayed whole.", "In rev-vdW-DF2 3 of 5 starts of Si3H8* on the clean face didn't stay as they were. The lowest of those became SiH3SiH2SiH2* + H*, 0.87 eV below the given state, which may be short-lived."]}, "run_times": ["a search for a fragment's layers with the learned potential PET-MAD (240 atoms): 5,788 s on 16 vCPUs (AMD EPYC).", "anneals by molecular dynamics, and relaxations with a learned potential, and not DFT (165 atoms): 123 s on one shared H100.", "relaxations with a learned potential, and not DFT (165 atoms): 2 s on one shared H100.", "rev-vdW-DF2 relaxation of a slab in our DFT code, 5 runs (165 atoms): 231 to 868 s each on 16 vCPUs (AMD EPYC, Intel Xeon).", "rev-vdW-DF2 single point on a slab in our DFT code, with a search for lower electronic states, 3 runs (165 to 176 atoms): 83 to 925 s each on 16 vCPUs (AMD EPYC, Intel Xeon).", "a search for a fragment's poses with the learned potential PET-MAD (131 atoms): 1,126 s on 16 vCPUs (AMD EPYC).", "a search for a step's saddles with the learned potential PET-MAD, 2 runs (131 to 176 atoms): 5,266 to 7,601 s each on 16 vCPUs (AMD EPYC, Intel Xeon).", "a search for a fragment's poses among spectators with the learned potential PET-MAD (176 atoms): 4,148 s on 16 vCPUs (Intel Xeon).", "rev-vdW-DF2 search for a saddle and its ends in our DFT code, with the learned potential PET-MAD choosing the steps (176 atoms): 2,282 s on 16 vCPUs (AMD EPYC).", "r²SCAN+rVV10 single point on a slab in our DFT code, with a search for lower electronic states, 2 runs (165 to 176 atoms): 226 to 395 s each on 16 vCPUs (AMD EPYC).", "optB88-vdW single point on a slab in our DFT code, with a search for lower electronic states, 2 runs (165 to 176 atoms): 126 to 149 s each on 16 vCPUs (AMD EPYC).", "RPBE single point on a slab in our DFT code, with a search for lower electronic states, 2 runs (165 to 176 atoms): 101 to 126 s each on 16 vCPUs (AMD EPYC).", "rev-vdW-DF2 force constants of an adsorbate by finite differences in our DFT code, 2 runs (176 atoms): 798 to 903 s each on 16 vCPUs (AMD EPYC)."]}